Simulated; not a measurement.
{"formula": "LaPdSb", "space_group": "P6_3/mmc", "property": "shifts of the vibrations at Γ with pressure", "method": {"name": "harmonic modes at Γ, from force constants by displacements in r²SCAN+rVV10, in cells with 2% less and more volume, with the shape and atoms relaxed", "program": "The DFT code, with our own scripts for the modes and their slopes", "known_error": "In our only test on a metal, Sb, the slope was nearly twice the measured one, while in 14 insulators without moments, half of 62 measured slopes, all under 10 cm⁻¹ per GPa, were met within 0.4."}, "notes": ["A Grüneisen parameter is −d ln ν/d ln V, and a slope is that times the frequency over the bulk modulus, both at zero pressure and 0 K.", "A line whose frequency is imaginary or zero is given no shift.", "Under 50 cm⁻¹ neither a Grüneisen parameter nor a slope counts as a value, since a small error in the forces can change them much.", "In our tests, two codes' Grüneisen parameters differed by up to 0.15 for lines above 170 cm⁻¹, and mostly by up to 0.4 for those from 90 to 150, and none under 90 was compared. For a line near 90 cm⁻¹ that pressure softens fast, they were −5.9 and −4.4.", "A negative frequency is an imaginary one.", "The k-points can move a metal's low modes far: in our tests a denser mesh raised one by half in one metal, and made a large imaginary one real in another.", "The values leave out spin–orbit coupling."], "caution": "Some of these results are doubtful; see the notes after them.", "values": {"highest_mode_slope_cm-1_per_GPa": null, "highest_mode_gruneisen_parameter": null, "least_gruneisen_parameter_of_modes_from_50_cm-1": null, "modes": [{"frequency_cm-1": -35, "symmetry": "A2u", "allowed_in": "infrared", "gruneisen_parameter": null, "slope_cm-1_per_GPa": null, "kinetic_energy_and_motion": "Pd 63%, Sb 35%"}, {"frequency_cm-1": 48, "symmetry": "B1g", "allowed_in": "neither Raman nor infrared", "gruneisen_parameter": null, "slope_cm-1_per_GPa": null, "kinetic_energy_and_motion": "Pd 79%, Sb 21%"}, {"frequency_cm-1": 69, "symmetry": "E2g", "allowed_in": "Raman", "gruneisen_parameter": null, "slope_cm-1_per_GPa": null, "kinetic_energy_and_motion": "Pd 58%, Sb 42%"}, {"frequency_cm-1": 79, "symmetry": "E2u", "allowed_in": "neither Raman nor infrared", "gruneisen_parameter": null, "slope_cm-1_per_GPa": null, "kinetic_energy_and_motion": "La 100%"}, {"frequency_cm-1": 99, "symmetry": "E1u", "allowed_in": "infrared", "gruneisen_parameter": null, "slope_cm-1_per_GPa": null, "kinetic_energy_and_motion": "La 59%, Pd 32%"}, {"frequency_cm-1": 102, "symmetry": "B1g", "allowed_in": "neither Raman nor infrared", "gruneisen_parameter": null, "slope_cm-1_per_GPa": null, "kinetic_energy_and_motion": "Sb 79%, Pd 21%"}, {"frequency_cm-1": 113, "symmetry": "A2u", "allowed_in": "infrared", "gruneisen_parameter": null, "slope_cm-1_per_GPa": null, "kinetic_energy_and_motion": "La 60%, Sb 32%"}, {"frequency_cm-1": 151, "symmetry": "B2u", "allowed_in": "neither Raman nor infrared", "gruneisen_parameter": null, "slope_cm-1_per_GPa": null, "kinetic_energy_and_motion": "La 100%"}, {"frequency_cm-1": 186, "symmetry": "E1u", "allowed_in": "infrared", "gruneisen_parameter": null, "slope_cm-1_per_GPa": null, "kinetic_energy_and_motion": "Sb 58%, Pd 39%; stretches Pd–Sb"}, {"frequency_cm-1": 187, "symmetry": "E2g", "allowed_in": "Raman", "gruneisen_parameter": null, "slope_cm-1_per_GPa": null, "kinetic_energy_and_motion": "Sb 58%, Pd 42%; stretches Pd–Sb"}], "bulk_modulus_GPa": 84, "percent_change_of_axes_for_1_percent_of_volume": {"a": 0.2, "c": 0.6}}, "structure": {"cell": {"a": 4.612, "c": 8.206}, "sites": [["La", "2a", 0, 0, 0], ["Pd", "2c", "1/3", "2/3", 0.25], ["Sb", "2d", "1/3", "2/3", 0.75]], "relaxed_in": "r²SCAN+rVV10", "starting_structure": "a calculated one from the Materials Project"}, "ground_state": {"method": "r²SCAN+rVV10", "program": "dft", "energy_above_hull_meV_per_atom": 0, "magnetic_order": "none"}, "notes_on_the_results": {"notes": ["If it's really a metal, free electrons largely hide the infrared lines.", "An imaginary frequency means that in r²SCAN+rVV10 the crystal would distort along that vibration. Moving the atoms along the vibration at 35i cm⁻¹ would lower the space group to P6_3mc.", "No shift counts as a value, since the structure is unstable as calculated.", "Its harmonic spectrum, by frozen waves, has a mode of 33i cm⁻¹ at Γ, so the crystal may distort at 0 K, and all of this is for the undistorted structure."]}, "run_times": {"this_property": ["r²SCAN+rVV10 relaxation in a fixed cell, 5 runs (6 atoms, 726 k-points, 1 step): 5 to 9 s each on 16 vCPUs (AMD EPYC), summing to 36 s.", "r²SCAN+rVV10 finite-difference Γ-point phonons with their ground state, 3 runs (6 atoms, 726 k-points): 99 s to 1.9 min each on 16 vCPUs (AMD EPYC), summing to 5.3 min.", "Together these used 95 vCPU-minutes."]}}